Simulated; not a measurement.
{"formula": "Tl2CS3", "space_group": "C2/c", "property": "refractive index and optical absorption", "method": {"name": "r²SCAN+rVV10 by independent particles, moved to HSE06's gap, without excitons, local fields, phonons or spin–orbit coupling", "program": "dft", "known_error": "In our tests on 54 crystals with direct gaps over 1.2 eV, it missed the refractive index measured below the gap by 3% on average, while Abbe numbers were about a quarter too high, and absorption near the edge was often only half the measured."}, "notes": ["Local fields, which are strong in a molecule or a molecular ion, would lower the index most along its bonds, and can halve the birefringence. If p, d or f levels of Tl form a band edge, spin–orbit coupling mixes them, which can brighten a weak or forbidden transition, though not one that parity forbids, and can shrink the spread between polarisations.", "The onsets share the error of HSE06's gap. In our tests on 150 semiconductors to which it gave 1 to 4 eV, HSE06 missed the measured gap by 0.3 eV on average, and was up to about 1 eV too narrow in ionic ones.", "Coordinates of k are in the reciprocal axes of the conventional cell.", "The remaining notes are on the crystal's structure and ground state.", "The gap in r²SCAN+rVV10 is typically 20 to 30% too narrow, by our tests."], "caution": "The crystal's structure or ground state is in some doubt; see the notes after the results.", "structure": {"cell": {"a": 11.363, "b": 6.228, "c": 9.117, "beta": 118.25}, "sites": [["Tl", "8f", 0.1614, 0.3239, 0.1299], ["C", "4e", 0, 0.9544, 0.25], ["S", "4e", 0, 0.6782, 0.25], ["S", "8f", 0.1127, 0.0936, 0.4212]], "relaxed_in": "r²SCAN+rVV10", "starting_structure": "a calculated one from the Materials Project"}, "values": {"refractive_index_at_long_wavelengths": 2.71, "electronic_permittivity": 7.33, "refractive_index_at_589_nm": 3.11, "refractive_index_at_589_nm_by_polarisation": {"at 24° from a": 2.71, "at 53° from c": 3.28, "along b": 3.29}, "birefringence_at_long_wavelengths": 0.363, "birefringence_at_589_nm": 0.582, "abbe_number": null, "onset_of_direct_absorption_at_1_per_μm_eV": 2.42, "onset_above_band_gap_eV": 0.28, "onset_of_direct_absorption_at_10_per_μm_eV": 2.51, "direct_absorption_at_589_nm_per_μm": 0, "efficiency_of_an_ideal_solar_cell_0.5_μm_thick_by_direct_absorption_percent": 12.1}, "ground_state": {"method": "r²SCAN+rVV10", "program": "dft", "energy_above_hull_meV_per_atom": 90, "magnetic_order": "none"}, "notes_on_the_results": {"notes": ["Every transition is moved up by 0.57 eV, which makes the least direct gap 2.42 eV, as in HSE06. The band gap in HSE06 is 2.14 eV, and without phonons nothing is absorbed between the two.", "The transition across r²SCAN+rVV10's least direct gap, at a point near k = (0.47, 0.3, −0.57), is weak: its Kane energy 2|p|²/m is 0.33 eV, as a mean over polarisations. The first transition at that point whose mean Kane energy is 1 eV or more lies 1.37 eV higher. But absorption is strong just above that gap, so the transition across the least direct gap doesn't describe the edge.", "Some polarisation reaches 1 per μm at 2.42 eV, and at 2.51 eV all of them do, a spread of 0.09 eV. The first polarisation lies at 41° from a and the last at 16° from c, 86° apart.", "Up to 9 eV, the mean ε₂, smoothed, has peaks of 6.2 at 2.9 eV, 9.2 at 4.2 eV and 8.0 at 5.6 eV.", "The mean index rises by 0.7605 from 656 to 486 nm, for an Abbe number of 2.8, which doesn't count, since the crystal absorbs at or near those wavelengths.", "Sunlight (AM1.5G) offers 11.7 mA/cm² above the band gap of 2.14 eV, of which a film 500 nm thick on a mirror, with no reflection at its front, absorbs 7.2 by direct transitions. With only the radiative loss of a perfect absorber with that gap, a film's efficiency would be 12.1%.", "Spin–orbit coupling, which is left out, narrows the band gap by 0.07 eV, but hardly changes the least direct one.", "The remaining notes are on the crystal's structure and ground state.", "The crystal's relaxation moved far from the starting structure."]}, "run_times": {"this_property": ["HSE06 single point with band energies (12 atoms, 45 k-points, bands at 9 k-points): 25 s on 16 vCPUs (AMD EPYC).", "r²SCAN+rVV10 single point with independent-particle optics, 2 runs (12 atoms, 60 k-points): 34 s (1 k-point for the optics, 21 empty bands) and 5.3 min (53 empty bands) on 4 vCPUs (AMD EPYC).", "Together these used 30 vCPU-minutes."]}}